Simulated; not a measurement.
{"formula": "La3CrWO6S3", "space_group": "P6_3/m", "property": "lattice thermal conductivity", "of": {"temperature_K": 300}, "method": {"name": "the phonons' Boltzmann equation with three-phonon, four-phonon and isotope scattering but none by spins, and wave-like tunnelling between branches, on forces from r²SCAN", "program": "The DFT code, phono3py 4.13 and FourPhonon 1.3, with our own scripts for the force constants", "known_error": "In our test of r²SCAN near 300 K on 44 crystals that are bonded in three dimensions, it lay typically 13% above single crystals' measured values and 50% above polycrystals', and one in ten was off by a factor of 2. None of those was a metal or a magnet, or held hydrogen."}, "notes": ["The crystal is taken as perfectly ordered, and any mixing of its elements on one kind of site, as in a solid solution, would usually lower the conductivity, and greatly if their masses differ widely.", "The conductivity is a mean over directions, for the perfect lattice as it is at 0 K, whether or not that survives to this temperature.", "The force constants were fitted to the forces in 50 randomly displaced supercells, with Born charges found by perturbation theory with PBEsol+U, on the crystal as relaxed in that, with a U of 2.8 eV on Cr and 6.2 eV on W.", "The forces are those of the antiferromagnetic state that was calculated, at 0 K. Heat that the spins carry is left out, and so is their scattering of phonons. That scattering would lower the lattice's part, above all where the spins are disordered. In our test at 300 K, MnF₂, MnO and MnTe, and NiO and Fe₂O₃ with a U, came out at 0.7 to 1.4 times their measured conductivities, but Cr₂O₃ at 3.4 times.", "The strongest bonds set the cubic forces' share, which says little of a loosely held atom.", "The carriers' medians are weighted by the heat that each mode carries, and that of the free path needn't be the product of the other two. These medians follow whichever modes still carry the heat, so more scattering can raise them.", "Branches are counted from the lowest at each wavevector.", "The phonons' mesh has 225 wavevectors, and a listed mode's share of the heat is that of all its equivalent wavevectors together. The modes nearest Γ also stand for the longer waves that the mesh misses, so their shares, and those of the lowest frequencies, depend on the mesh.", "Tunnelling between branches is in the conductivity, and is left out of the shares of the heat and of the medians.", "The grains' walls are taken to scatter every phonon. The values by axis within one grain have the bulk crystal's tunnelling.", "The heat capacity and the diffusivity too are the vibrations' alone.", "Wavevectors q are in the reciprocal axes of the conventional cell.", "The values leave out spin–orbit coupling.", "The remaining notes are on the crystal's structure and ground state.", "r²SCAN can choose the wrong magnetic order, or give one to a crystal that really has none."], "caution": "The crystal's structure or ground state is in some doubt; see the notes after the results.", "values": {"conductivity_W_per_m_K": 3.4, "conductivity_by_axis_W_per_m_K": {"a": 2.6, "b": 2.6, "c": 5.1}, "isotopically_pure_conductivity_W_per_m_K": 3.5, "conductivity_in_100_nm_grains_W_per_m_K": 2.6, "conductivity_by_axis_within_one_100_nm_grain_W_per_m_K": {"a": 1.8, "b": 1.8, "c": 4.1}, "frequency_below_which_heat_is_carried_in_100_nm_grains_cm-1": {"50%": 72, "90%": 300}, "percent_of_heat_by_the_lowest_three_branches_in_100_nm_grains": 52, "lattice_thermal_diffusivity_mm2_per_s": 1.5, "isochoric_heat_capacity_MJ_per_m3_K": 2.23, "heat_carriers": {"median_free_path_nm": 21, "median_speed_km_per_s": 2.6, "median_lifetime_ps": 7.9, "percent_of_heat_capacity_that_carries_half_the_heat": 1.1}, "frequency_below_which_heat_is_carried_cm-1": {"50%": 53, "90%": 218}, "percent_of_heat_by_frequency_cm-1": {"0 to 50": 44, "50 to 100": 29, "100 to 150": 5, "150 to 200": 10, "200 to 250": 2, "250 to 300": 2, "300 to 350": 2, "350 to 400": 2, "over 400": 3}, "percent_of_heat_by_branch": {"1": 19, "2": 26, "3": 17, "4": 5, "5": 3, "6": 1, "7 to 84": 28}, "modes_that_carry_the_most_heat": [{"branch": 2, "at": "q = (1/5, 0, 1/9)", "equivalent_wavevectors": 12, "frequency_cm-1": 33, "speed_km_per_s": 3.0, "lifetime_ps": 36, "percent_of_heat": 8.3}, {"branch": 3, "at": "q = (1/5, 0, 0)", "equivalent_wavevectors": 6, "frequency_cm-1": 43, "speed_km_per_s": 5.1, "lifetime_ps": 17, "percent_of_heat": 7.0}, {"branch": 2, "at": "q = (1/5, 0, 0)", "equivalent_wavevectors": 6, "frequency_cm-1": 24, "speed_km_per_s": 2.9, "lifetime_ps": 37, "percent_of_heat": 5.0}, {"branch": 1, "at": "q = (1/5, 0, 1/9)", "equivalent_wavevectors": 12, "frequency_cm-1": 31, "speed_km_per_s": 2.8, "lifetime_ps": 23, "percent_of_heat": 4.7}, {"branch": 3, "at": "q = (1/5, 0, 1/9)", "equivalent_wavevectors": 12, "frequency_cm-1": 53, "speed_km_per_s": 4.4, "lifetime_ps": 8.0, "percent_of_heat": 3.9}, {"branch": 3, "at": "q = (0, 0, 1/9)", "equivalent_wavevectors": 2, "frequency_cm-1": 36, "speed_km_per_s": 5.2, "lifetime_ps": 25, "percent_of_heat": 3.0}, {"branch": 1, "at": "q = (1/5, 0, 0)", "equivalent_wavevectors": 6, "frequency_cm-1": 23, "speed_km_per_s": 2.7, "lifetime_ps": 25, "percent_of_heat": 2.8}, {"branch": 2, "at": "q = (1/5, 1/5, 1/9)", "equivalent_wavevectors": 12, "frequency_cm-1": 46, "speed_km_per_s": 2.7, "lifetime_ps": 12, "percent_of_heat": 1.8}], "heat_capacity_weighted_anharmonic_linewidth_percent_of_frequency": 1.8, "cubic_forces_at_classical_thermal_displacements_percent_of_harmonic": 15, "four_phonon_percent_of_heat_carrying_phonons_scattering": 6, "tunnelling_percent_of_conductivity": 9}, "structure": {"cell": {"a": 9.455, "c": 5.553}, "sites": [["La", "6h", 0.4081, 0.0889, 0.25], ["Cr", "2b", 0, 0, 0], ["W", "2c", "1/3", "2/3", 0.25], ["O", "12i", 0.1631, 0.5284, 0.0265], ["S", "6h", 0.0442, 0.8199, 0.25]], "relaxed_in": "r²SCAN", "starting_structure": "a calculated one from the Materials Project"}, "ground_state": {"method": "r²SCAN", "program": "dft", "energy_above_hull_meV_per_atom": 0, "magnetic_order": "antiferromagnetic"}, "notes_on_the_results": {"notes": ["The conductivity would be 6% higher without four-phonon scattering, and unchanged in the relaxation-time approximation.", "Our own correction for the longest sound waves, which phono3py's mesh samples poorly, gives 14% of the conductivity.", "Tunnelling isn't calculated again for the mean values without four-phonon scattering, with one isotope of each element and in grains, but is held at 0.31 W/(m K).", "By the fitted force constants, the lowest optical mode at Γ is 80 cm⁻¹, moving the atoms mostly along c, with 49% of its kinetic energy on La and 45% on W; and the lowest mode of the waves that double the cell, at M, is 49 cm⁻¹, moving the atoms mostly along c, with 57% of its kinetic energy on La, 28% on W and 14% on O.", "A separate calculation of its harmonic spectrum, by frozen waves, found no imaginary mode at its own wavevectors.", "The remaining notes are on the crystal's structure and ground state.", "Without a U, the gap in r²SCAN of a compound with moments on an open d shell can be several times too narrow."]}, "run_times": {"this_property": ["Drawing of randomly displaced supercells: 2 s on 4 vCPUs (AMD EPYC).", "r²SCAN single point, 54 runs (spin-polarised): from 46 s (112 atoms, 4 k-points) to 4.6 min (140 atoms, 12 k-points) on 16 vCPUs (AMD EPYC), summing to 82 min.", "PBEsol+U single point (28 atoms, 36 k-points, spin-polarised): 26 s on 4 vCPUs (AMD EPYC).", "PBEsol+U single point (28 atoms, 112 k-points, spin-polarised): 18 s on 16 vCPUs (AMD EPYC).", "PBEsol+U relaxation (28 atoms, 36 k-points, spin-polarised, 6 steps): 31 s on 16 vCPUs (AMD EPYC).", "PBEsol+U single point with band energies, 2 runs (28 atoms, 112 k-points, spin-polarised): 32 s (bands at 35 k-points) and 34 s (bands at 59 k-points) on 16 vCPUs (AMD EPYC).", "PBEsol+U DFPT permittivity and Born charges with their ground state (28 atoms, 45 k-points, 288-point k-mesh for the field's response in a reduced basis, spin-polarised): 6.0 min on 32 vCPUs (AMD EPYC).", "phono3py and FourPhonon, phonon Boltzmann transport with three-phonon scattering and randomly sampled four-phonon processes, after a fit of force constants to given forces (28 atoms, 225 three-phonon q-points): 5.6 min on 16 vCPUs (AMD EPYC).", "Together these used 27 vCPU-hours."]}}